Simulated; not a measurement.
{"formula": "Ca6SbO8", "space_group": "Fm-3m", "property": "Bader charges", "method": {"name": "r²SCAN, with Bader's analysis of the density", "program": "our DFT code", "known_error": "In our tests on over 100 crystals, our DFT code's and VASP's mean charges of an element differed by 0.01 e in the median, and by about 0.3 e at most, in perchlorates, where our DFT code's match a calculation with all the electrons."}, "notes": ["Sites are numbered by element in the order of the structure's list, and are given only where an element's atoms differ by 0.05 e or more.", "A Bader charge is not an oxidation state: in a salt it's usually smaller, and in an alloy it also counts how the atoms share the space.", "Our own script averages the atoms' charges, and gives any maximum of the density on a bond between two like atoms of a non-metal or metalloid to those atoms.", "Electrons between the atoms, as in an electride, count as an atom's unless the density has a maximum there.", "The values leave out spin–orbit coupling."], "caution": "The crystal's structure or ground state is in some doubt; see the notes after the results.", "structure": {"cell": {"a": 9.575}, "sites": [["Ca", "24d", 0, 0.25, 0.25], ["Sb", "4a", 0, 0, 0], ["O", "8c", 0.25, 0.25, 0.25], ["O", "24e", 0.223, 0, 0]], "relaxed_in": "r²SCAN", "starting_structure": "a calculated one from the Alexandria database"}, "values": {"mean_charges_e": {"Ca": 1.55, "Sb": 2.36, "O": -1.46}, "charges_of_unlike_sites_e": {"O1": -1.52, "O2": -1.43}, "mean_basin_volumes_Å3": {"Ca": 12.0, "Sb": 11.8, "O": 16.9}}, "ground_state": {"method": "r²SCAN", "program": "our DFT code", "energy_above_hull_meV_per_atom": 83, "magnetic_order": "none"}, "notes_on_the_results": {"notes": ["The remaining notes are on the crystal's structure and ground state.", "The ground state's Fermi level lies about 1.2 eV above a gap of about 2.7 eV, with 1 electron between them for every 15 atoms, and about 0.3 eV below a gap of about 0.9 eV, with 1 hole between them for every 15 atoms.", "By the formula's charges, its Sb has a partly filled s shell, so in the real crystal those ions may split into two valences and open a gap. In our tests BaBiO₃, SrBiO₃ and BiO₂ were metals with one Bi site, but had gaps in lower forms with two."]}, "run_times": {"this_property": ["Our DFT code, r²SCAN single point with Bader charges (15 atoms, 432 k-points): 14 s on 4 vCPUs (AMD EPYC)."]}}